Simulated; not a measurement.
{"material": "Zr in Ru", "family": "solutes and basal stacking faults in ruthenium and titanium", "design": {"metal": "Ru", "solute": "Zr"}, "subject": "A solute's effect on the basal stacking fault I₂ of an hcp metal", "method": "The DFT code: r²SCAN with PAW at 420 eV and Gaussian smearing of 0.2 eV, extrapolated to none. Periodic stacks of six basal layers of four atoms, with and without the intrinsic fault I₂, have their atoms relaxed in a fixed cell, on a mesh of 17×17×6 k-points in Ru and 15×15×6 in Ti. A solute's volume comes from the stress in a crystal of 96 atoms, which the learned potential PET-OMat (for Ru) or PET-MAD (for Ti) relaxes first. V, Cr, Mn, Fe and Co are given a starting spin. If that potential finds that a rattle lowers any stack with the solute, all four start from its rattled minima, on a coarser mesh.", "check_against_measurements": {"summary": "No measured slope was found for any hcp metal, so the checks are on others. Five solutes' slopes in Cu and Ag were off by 60% of their size, and the ratio between two pure fcc metals' faults by about 30%. A sixth slope, of Mg in Al (Kritzinger 1967), whose measured change is within its own error, was missed by 36 mJ/m² for each at.%. The one hcp metal with a measured fault, Co, came out with the wrong sign (−75 mJ/m², against 27, Korner 1983), and so isn't offered.", "properties": {"slope of the stacking-fault energy": {"bar": "unchecked", "least_change_taken_as_resolved": "20 mJ/m² per at.%"}}}, "limits": "All is at 0 K. The solute takes the place of a metal atom and lies at random, so it doesn't gather at the fault, and whether it would dissolve or precipitate isn't tested. Each solute has six images of itself two bond lengths away in its layer, with their spins parallel, and the slope is that between 0 and 4.2 at.%. A solute with spin starts from one state in each cell, and no lower one is sought.", "values": [{"property": "volume that one dissolved atom adds", "value": 6.85, "unit": "Å³"}, {"property": "stacking-fault energy of the pure metal", "value": 702.062, "unit": "mJ/m²"}, {"property": "slope of the stacking-fault energy", "value": -28.815, "unit": "mJ/m² per at.%"}], "report": "Ru is hcp here, with a = 2.704 Å, c = 4.262 Å and a bulk modulus of 339 GPa.\nIn the grain, Zr (in place of one Ru, 12 neighbours at 2.71–2.76 Å and the next at 3.77) changes the volume by +6.85 Å³, or +51% of one Ru atom's. The learned potential PET-OMat relaxed that cell, and r²SCAN relaxed it further.\nAt 0 K, the intrinsic stacking fault of pure Ru costs 702.1 mJ/m². With Zr as a quarter of the first, second or third layer from the fault, it costs 399.0, 622.3 or 724.7. Their mean, 582.0, stands for a random solution of 4.2 at.%, at that solution's own volume, so each at.% changes the fault's energy by -28.81 mJ/m².", "cells": [{"cell": "clean grain", "k_mesh": [5, 5, 5], "energy_eV": -565507.420461315, "stress_GPa": [[-0.1759, 0.0, -0.0], [0.0, -0.1759, -0.0], [-0.0, -0.0, -0.1115]], "total_site_moment_bohr_magnetons": 0.0, "start_made_by": "the ideal lattice", "start_angstrom": {"symbols": ["Ru", "Ru", "Ru", "Ru", "Ru", "Ru", "Ru", "Ru", "Ru", "Ru", "Ru", "Ru", "Ru", "Ru", "Ru", "Ru", "Ru", "Ru", "Ru", "Ru", "Ru", "Ru", "Ru", "Ru", "Ru", "Ru", "Ru", "Ru", "Ru", "Ru", "Ru", "Ru", "Ru", "Ru", "Ru", "Ru", "Ru", "Ru", "Ru", "Ru", "Ru", "Ru", "Ru", "Ru", "Ru", "Ru", "Ru", "Ru", "Ru", "Ru", "Ru", "Ru", "Ru", "Ru", "Ru", "Ru", "Ru", "Ru", "Ru", "Ru", "Ru", "Ru", "Ru", "Ru", "Ru", "Ru", "Ru", "Ru", "Ru", "Ru", "Ru", "Ru", "Ru", "Ru", "Ru", "Ru", "Ru", "Ru", "Ru", "Ru", "Ru", "Ru", "Ru", "Ru", "Ru", "Ru", "Ru", "Ru", "Ru", "Ru", "Ru", "Ru", "Ru", "Ru", "Ru", "Ru"], "cell": [[10.8148, 0.0, 0.0], [-5.4074, 9.365892, 0.0], [0.0, 0.0, 12.7848]], "positions": [[0.0, 0.0, 0.0], [0.0, 1.560982, 2.1308], [0.0, 0.0, 4.2616], [0.0, 1.560982, 6.3924], [0.0, 0.0, 8.5232], [0.0, 1.560982, 10.654], [-1.35185, 2.341473, 0.0], [-1.35185, 3.902455, 2.1308], [-1.35185, 2.341473, 4.2616], [-1.35185, 3.902455, 6.3924], [-1.35185, 2.341473, 8.5232], [-1.35185, 3.902455, 10.654], [-2.7037, 4.682946, 0.0], [-2.7037, 6.243928, 2.1308], [-2.7037, 4.682946, 4.2616], [-2.7037, 6.243928, 6.3924], [-2.7037, 4.682946, 8.5232], [-2.7037, 6.243928, 10.654], [-4.05555, 7.024419, 0.0], [-4.05555, 8.585401, 2.1308], [-4.05555, 7.024419, 4.2616], [-4.05555, 8.585401, 6.3924], [-4.05555, 7.024419, 8.5232], [-4.05555, 8.585401, 10.654], [2.7037, 0.0, 0.0], [2.7037, 1.560982, 2.1308], [2.7037, 0.0, 4.2616], [2.7037, 1.560982, 6.3924], [2.7037, 0.0, 8.5232], [2.7037, 1.560982, 10.654], [1.35185, 2.341473, 0.0], [1.35185, 3.902455, 2.1308], [1.35185, 2.341473, 4.2616], [1.35185, 3.902455, 6.3924], [1.35185, 2.341473, 8.5232], [1.35185, 3.902455, 10.654], [0.0, 4.682946, 0.0], [0.0, 6.243928, 2.1308], [0.0, 4.682946, 4.2616], [0.0, 6.243928, 6.3924], [0.0, 4.682946, 8.5232], [0.0, 6.243928, 10.654], [-1.35185, 7.024419, 0.0], [-1.35185, 8.585401, 2.1308], [-1.35185, 7.024419, 4.2616], [-1.35185, 8.585401, 6.3924], [-1.35185, 7.024419, 8.5232], [-1.35185, 8.585401, 10.654], [5.4074, 0.0, 0.0], [5.4074, 1.560982, 2.1308], [5.4074, 0.0, 4.2616], [5.4074, 1.560982, 6.3924], [5.4074, 0.0, 8.5232], [5.4074, 1.560982, 10.654], [4.05555, 2.341473, 0.0], [4.05555, 3.902455, 2.1308], [4.05555, 2.341473, 4.2616], [4.05555, 3.902455, 6.3924], [4.05555, 2.341473, 8.5232], [4.05555, 3.902455, 10.654], [2.7037, 4.682946, 0.0], [2.7037, 6.243928, 2.1308], [2.7037, 4.682946, 4.2616], [2.7037, 6.243928, 6.3924], [2.7037, 4.682946, 8.5232], [2.7037, 6.243928, 10.654], [1.35185, 7.024419, 0.0], [1.35185, 8.585401, 2.1308], [1.35185, 7.024419, 4.2616], [1.35185, 8.585401, 6.3924], [1.35185, 7.024419, 8.5232], [1.35185, 8.585401, 10.654], [8.1111, 0.0, 0.0], [8.1111, 1.560982, 2.1308], [8.1111, 0.0, 4.2616], [8.1111, 1.560982, 6.3924], [8.1111, 0.0, 8.5232], [8.1111, 1.560982, 10.654], [6.75925, 2.341473, 0.0], [6.75925, 3.902455, 2.1308], [6.75925, 2.341473, 4.2616], [6.75925, 3.902455, 6.3924], [6.75925, 2.341473, 8.5232], [6.75925, 3.902455, 10.654], [5.4074, 4.682946, 0.0], [5.4074, 6.243928, 2.1308], [5.4074, 4.682946, 4.2616], [5.4074, 6.243928, 6.3924], [5.4074, 4.682946, 8.5232], [5.4074, 6.243928, 10.654], [4.05555, 7.024419, 0.0], [4.05555, 8.585401, 2.1308], [4.05555, 7.024419, 4.2616], [4.05555, 8.585401, 6.3924], [4.05555, 7.024419, 8.5232], [4.05555, 8.585401, 10.654]]}, "relaxed_by_dft_angstrom": {"symbols": ["Ru", "Ru", "Ru", "Ru", "Ru", "Ru", "Ru", "Ru", "Ru", "Ru", "Ru", "Ru", "Ru", "Ru", "Ru", "Ru", "Ru", "Ru", "Ru", "Ru", "Ru", "Ru", "Ru", "Ru", "Ru", "Ru", "Ru", "Ru", "Ru", "Ru", "Ru", "Ru", "Ru", "Ru", "Ru", "Ru", "Ru", "Ru", "Ru", "Ru", "Ru", "Ru", "Ru", "Ru", "Ru", "Ru", "Ru", "Ru", "Ru", "Ru", "Ru", "Ru", "Ru", "Ru", "Ru", "Ru", "Ru", "Ru", "Ru", "Ru", "Ru", "Ru", "Ru", "Ru", "Ru", "Ru", "Ru", "Ru", "Ru", "Ru", "Ru", "Ru", "Ru", "Ru", "Ru", "Ru", "Ru", "Ru", "Ru", "Ru", "Ru", "Ru", "Ru", "Ru", "Ru", "Ru", "Ru", "Ru", "Ru", "Ru", "Ru", "Ru", "Ru", "Ru", "Ru", "Ru"], "cell": [[10.8148, 0.0, 0.0], [-5.4074, 9.365892, 0.0], [0.0, 0.0, 12.7848]], "positions": [[-0.0, -0.0, -0.0], [0.0, 1.560982, 2.1308], [-0.0, -0.0, 4.2616], [0.0, 1.560982, 6.3924], [-0.0, -0.0, 8.5232], [0.0, 1.560982, 10.654], [-1.35185, 2.341473, -0.0], [-1.35185, 3.902455, 2.1308], [-1.35185, 2.341473, 4.2616], [-1.35185, 3.902455, 6.3924], [-1.35185, 2.341473, 8.5232], [-1.35185, 3.902455, 10.654], [-2.7037, 4.682946, -0.0], [-2.7037, 6.243928, 2.1308], [-2.7037, 4.682946, 4.2616], [-2.7037, 6.243928, 6.3924], [-2.7037, 4.682946, 8.5232], [-2.7037, 6.243928, 10.654], [-4.05555, 7.024419, -0.0], [-4.05555, 8.585401, 2.1308], [-4.05555, 7.024419, 4.2616], [-4.05555, 8.585401, 6.3924], [-4.05555, 7.024419, 8.5232], [-4.05555, 8.585401, 10.654], [2.7037, -0.0, -0.0], [2.7037, 1.560982, 2.1308], [2.7037, -0.0, 4.2616], [2.7037, 1.560982, 6.3924], [2.7037, -0.0, 8.5232], [2.7037, 1.560982, 10.654], [1.35185, 2.341473, -0.0], [1.35185, 3.902455, 2.1308], [1.35185, 2.341473, 4.2616], [1.35185, 3.902455, 6.3924], [1.35185, 2.341473, 8.5232], [1.35185, 3.902455, 10.654], [-0.0, 4.682946, -0.0], [0.0, 6.243928, 2.1308], [-0.0, 4.682946, 4.2616], [0.0, 6.243928, 6.3924], [-0.0, 4.682946, 8.5232], [0.0, 6.243928, 10.654], [-1.35185, 7.024419, -0.0], [-1.35185, 8.585401, 2.1308], [-1.35185, 7.024419, 4.2616], [-1.35185, 8.585401, 6.3924], [-1.35185, 7.024419, 8.5232], [-1.35185, 8.585401, 10.654], [5.4074, -0.0, -0.0], [5.4074, 1.560982, 2.1308], [5.4074, -0.0, 4.2616], [5.4074, 1.560982, 6.3924], [5.4074, -0.0, 8.5232], [5.4074, 1.560982, 10.654], [4.05555, 2.341473, -0.0], [4.05555, 3.902455, 2.1308], [4.05555, 2.341473, 4.2616], [4.05555, 3.902455, 6.3924], [4.05555, 2.341473, 8.5232], [4.05555, 3.902455, 10.654], [2.7037, 4.682946, -0.0], [2.7037, 6.243928, 2.1308], [2.7037, 4.682946, 4.2616], [2.7037, 6.243928, 6.3924], [2.7037, 4.682946, 8.5232], [2.7037, 6.243928, 10.654], [1.35185, 7.024419, -0.0], [1.35185, 8.585401, 2.1308], [1.35185, 7.024419, 4.2616], [1.35185, 8.585401, 6.3924], [1.35185, 7.024419, 8.5232], [1.35185, 8.585401, 10.654], [8.1111, -0.0, -0.0], [8.1111, 1.560982, 2.1308], [8.1111, -0.0, 4.2616], [8.1111, 1.560982, 6.3924], [8.1111, -0.0, 8.5232], [8.1111, 1.560982, 10.654], [6.75925, 2.341473, -0.0], [6.75925, 3.902455, 2.1308], [6.75925, 2.341473, 4.2616], [6.75925, 3.902455, 6.3924], [6.75925, 2.341473, 8.5232], [6.75925, 3.902455, 10.654], [5.4074, 4.682946, -0.0], [5.4074, 6.243928, 2.1308], [5.4074, 4.682946, 4.2616], [5.4074, 6.243928, 6.3924], [5.4074, 4.682946, 8.5232], [5.4074, 6.243928, 10.654], [4.05555, 7.024419, -0.0], [4.05555, 8.585401, 2.1308], [4.05555, 7.024419, 4.2616], [4.05555, 8.585401, 6.3924], [4.05555, 7.024419, 8.5232], [4.05555, 8.585401, 10.654]]}}, {"cell": "grain with one Zr", "site": "in place of one Ru, 12 neighbours at 2.71–2.76 Å and the next at 3.77", "energy_from_the_grain_eV": 0.0, "k_mesh": [5, 5, 5], "energy_eV": -563812.1434124039, "stress_GPa": [[-1.8194, -0.0, -0.0], [-0.0, -1.8194, -0.0], [-0.0, -0.0, -2.2025]], "total_site_moment_bohr_magnetons": 0.0, "start_made_by": "relaxation in the learned potential PET-OMat", "start_angstrom": {"symbols": ["Zr", "Ru", "Ru", "Ru", "Ru", "Ru", "Ru", "Ru", "Ru", "Ru", "Ru", "Ru", "Ru", "Ru", "Ru", "Ru", "Ru", "Ru", "Ru", "Ru", "Ru", "Ru", "Ru", "Ru", "Ru", "Ru", "Ru", "Ru", "Ru", "Ru", "Ru", "Ru", "Ru", "Ru", "Ru", "Ru", "Ru", "Ru", "Ru", "Ru", "Ru", "Ru", "Ru", "Ru", "Ru", "Ru", "Ru", "Ru", "Ru", "Ru", "Ru", "Ru", "Ru", "Ru", "Ru", "Ru", "Ru", "Ru", "Ru", "Ru", "Ru", "Ru", "Ru", "Ru", "Ru", "Ru", "Ru", "Ru", "Ru", "Ru", "Ru", "Ru", "Ru", "Ru", "Ru", "Ru", "Ru", "Ru", "Ru", "Ru", "Ru", "Ru", "Ru", "Ru", "Ru", "Ru", "Ru", "Ru", "Ru", "Ru", "Ru", "Ru", "Ru", "Ru", "Ru", "Ru"], "cell": [[10.8148, 0.0, 0.0], [-5.4074, 9.365892, 0.0], [0.0, 0.0, 12.7848]], "positions": [[0.000944, 0.003896, 0.004883], [0.000944, 1.604957, 2.190144], [0.000944, 0.003896, 4.255532], [0.000944, 1.560442, 6.397283], [0.000944, 0.003896, 8.539034], [0.000944, 1.604957, 10.604422], [-1.387565, 2.393778, 0.004883], [-1.352461, 3.910017, 2.148155], [-1.361684, 2.349404, 4.283693], [-1.351256, 3.911121, 6.397283], [-1.361684, 2.349404, 8.510873], [-1.352461, 3.910017, 10.646411], [-2.695858, 4.690825, 0.004883], [-2.700359, 6.244645, 2.148155], [-2.704199, 4.686009, 4.26954], [-2.6988, 6.245136, 6.397283], [-2.704199, 4.686009, 8.525026], [-2.700359, 6.244645, 10.646411], [-4.031012, 6.972363, 0.004883], [-4.019896, 8.569258, 2.190144], [-4.056501, 7.016964, 4.283693], [-4.058448, 8.591515, 6.397283], [-4.056501, 7.016964, 8.510873], [-4.019896, 8.569258, 10.604422], [2.764897, 0.01144, 0.004883], [2.69838, 1.561262, 2.134546], [2.713527, 0.011213, 4.283693], [2.706454, 1.565923, 6.397283], [2.713527, 0.011213, 8.510873], [2.69838, 1.561262, 10.66002], [1.389453, 2.393778, 0.004883], [1.354349, 3.910017, 2.148155], [1.363572, 2.349404, 4.283693], [1.353144, 3.911121, 6.397283], [1.363572, 2.349404, 8.510873], [1.354349, 3.910017, 10.646411], [0.000944, 4.680547, 0.004883], [0.000944, 6.247824, 2.135087], [0.000944, 4.689783, 4.269192], [0.000944, 6.247824, 6.397283], [0.000944, 4.689783, 8.525374], [0.000944, 6.247824, 10.659479], [-1.356357, 7.031463, 0.004883], [-1.346954, 8.588812, 2.148155], [-1.348359, 7.026845, 4.269192], [-1.3466, 8.587215, 6.397283], [-1.348359, 7.026845, 8.525374], [-1.346954, 8.588812, 10.646411], [5.408344, -0.004069, 0.004883], [5.408344, 1.564509, 2.137061], [5.408344, 0.005562, 4.26954], [5.408344, 1.567651, 6.397283], [5.408344, 0.005562, 8.525026], [5.408344, 1.564509, 10.657505], [4.055901, 2.345027, 0.004883], [4.056174, 3.906536, 2.137061], [4.05576, 2.344945, 4.265], [4.058896, 3.904965, 6.397283], [4.05576, 2.344945, 8.529566], [4.056174, 3.906536, 10.657505], [2.697746, 4.690825, 0.004883], [2.702248, 6.244645, 2.148155], [2.706087, 4.686009, 4.26954], [2.700688, 6.245136, 6.397283], [2.706087, 4.686009, 8.525026], [2.702248, 6.244645, 10.646411], [1.358246, 7.031463, 0.004883], [1.348842, 8.588812, 2.148155], [1.350248, 7.026845, 4.269192], [1.348488, 8.587215, 6.397283], [1.350248, 7.026845, 8.525374], [1.348842, 8.588812, 10.646411], [8.051791, 0.01144, 0.004883], [8.118308, 1.561262, 2.134546], [8.103162, 0.011213, 4.283693], [8.110234, 1.565923, 6.397283], [8.103162, 0.011213, 8.510873], [8.118308, 1.561262, 10.66002], [6.760787, 2.345027, 0.004883], [6.760514, 3.906536, 2.137061], [6.760928, 2.344945, 4.265], [6.757793, 3.904965, 6.397283], [6.760928, 2.344945, 8.529566], [6.760514, 3.906536, 10.657505], [5.408344, 4.687527, 0.004883], [5.408344, 6.255057, 2.134546], [5.408344, 4.68769, 4.265], [5.408344, 6.245735, 6.397283], [5.408344, 4.68769, 8.529566], [5.408344, 6.255057, 10.66002], [4.032901, 6.972363, 0.004883], [4.021785, 8.569258, 2.190144], [4.058389, 7.016964, 4.283693], [4.060336, 8.591515, 6.397283], [4.058389, 7.016964, 8.510873], [4.021785, 8.569258, 10.604422]]}, "relaxed_by_dft_angstrom": {"symbols": ["Zr", "Ru", "Ru", "Ru", "Ru", "Ru", "Ru", "Ru", "Ru", "Ru", "Ru", "Ru", "Ru", "Ru", "Ru", "Ru", "Ru", "Ru", "Ru", "Ru", "Ru", "Ru", "Ru", "Ru", "Ru", "Ru", "Ru", "Ru", "Ru", "Ru", "Ru", "Ru", "Ru", "Ru", "Ru", "Ru", "Ru", "Ru", "Ru", "Ru", "Ru", "Ru", "Ru", "Ru", "Ru", "Ru", "Ru", "Ru", "Ru", "Ru", "Ru", "Ru", "Ru", "Ru", "Ru", "Ru", "Ru", "Ru", "Ru", "Ru", "Ru", "Ru", "Ru", "Ru", "Ru", "Ru", "Ru", "Ru", "Ru", "Ru", "Ru", "Ru", "Ru", "Ru", "Ru", "Ru", "Ru", "Ru", "Ru", "Ru", "Ru", "Ru", "Ru", "Ru", "Ru", "Ru", "Ru", "Ru", "Ru", "Ru", "Ru", "Ru", "Ru", "Ru", "Ru", "Ru"], "cell": [[10.8148, 0.0, 0.0], [-5.4074, 9.365892, 0.0], [0.0, 0.0, 12.7848]], "positions": [[0.000944, 0.003896, 0.004883], [0.000944, 1.60446, 2.191413], [0.000944, 0.003896, 4.262446], [0.000944, 1.565823, 6.397283], [0.000944, 0.003896, 8.53212], [0.000944, 1.60446, 10.603153], [-1.387154, 2.393914, 0.004883], [-1.352134, 3.907385, 2.148252], [-1.365135, 2.348778, 4.282956], [-1.35138, 3.912337, 6.397283], [-1.365135, 2.348778, 8.51161], [-1.352134, 3.907385, 10.646314], [-2.695191, 4.69121, 0.004883], [-2.702475, 6.246244, 2.148252], [-2.705019, 4.685535, 4.270794], [-2.697809, 6.244421, 6.397283], [-2.705019, 4.685535, 8.523772], [-2.702475, 6.246244, 10.646314], [-4.03069, 6.972651, 0.004883], [-4.020327, 8.569506, 2.191413], [-4.058768, 7.014288, 4.282956], [-4.053788, 8.588825, 6.397283], [-4.058768, 7.014288, 8.51161], [-4.020327, 8.569506, 10.603153], [2.764809, 0.011016, 0.004883], [2.695611, 1.559663, 2.134553], [2.714711, 0.014515, 4.282956], [2.706059, 1.565695, 6.397283], [2.714711, 0.014515, 8.51161], [2.695611, 1.559663, 10.660013], [1.389043, 2.393914, 0.004883], [1.354022, 3.907385, 2.148252], [1.367024, 2.348778, 4.282956], [1.353268, 3.912337, 6.397283], [1.367024, 2.348778, 8.51161], [1.354022, 3.907385, 10.646314], [0.000944, 4.678498, 0.004883], [0.000944, 6.247824, 2.136556], [0.000944, 4.689363, 4.267875], [0.000944, 6.247824, 6.397283], [0.000944, 4.689363, 8.526691], [0.000944, 6.247824, 10.65801], [-1.358132, 7.032487, 0.004883], [-1.349397, 8.589844, 2.148252], [-1.348723, 7.027055, 4.267875], [-1.345485, 8.586715, 6.397283], [-1.348723, 7.027055, 8.526691], [-1.349397, 8.589844, 10.646314], [5.408344, -0.004839, 0.004883], [5.408344, 1.564731, 2.13621], [5.408344, 0.00651, 4.270794], [5.408344, 1.567, 6.397283], [5.408344, 0.00651, 8.523772], [5.408344, 1.564731, 10.658356], [4.050572, 2.34195, 0.004883], [4.056366, 3.906425, 2.13621], [4.055879, 2.345014, 4.26414], [4.058332, 3.90529, 6.397283], [4.055879, 2.345014, 8.530426], [4.056366, 3.906425, 10.658356], [2.697079, 4.69121, 0.004883], [2.704363, 6.246244, 2.148252], [2.706908, 4.685535, 4.270794], [2.699697, 6.244421, 6.397283], [2.706908, 4.685535, 8.523772], [2.704363, 6.246244, 10.646314], [1.36002, 7.032487, 0.004883], [1.351285, 8.589844, 2.148252], [1.350611, 7.027055, 4.267875], [1.347373, 8.586715, 6.397283], [1.350611, 7.027055, 8.526691], [1.351285, 8.589844, 10.646314], [8.051879, 0.011016, 0.004883], [8.121078, 1.559663, 2.134553], [8.101977, 0.014515, 4.282956], [8.110629, 1.565695, 6.397283], [8.101977, 0.014515, 8.51161], [8.121078, 1.559663, 10.660013], [6.766116, 2.34195, 0.004883], [6.760322, 3.906425, 2.13621], [6.760809, 2.345014, 4.26414], [6.758357, 3.90529, 6.397283], [6.760809, 2.345014, 8.530426], [6.760322, 3.906425, 10.658356], [5.408344, 4.69368, 0.004883], [5.408344, 6.258255, 2.134553], [5.408344, 4.687553, 4.26414], [5.408344, 6.24619, 6.397283], [5.408344, 4.687553, 8.530426], [5.408344, 6.258255, 10.660013], [4.032578, 6.972651, 0.004883], [4.022215, 8.569506, 2.191413], [4.060656, 7.014288, 4.282956], [4.055676, 8.588825, 6.397283], [4.060656, 7.014288, 8.51161], [4.022215, 8.569506, 10.603153]]}}, {"cell": "close-packed stack, pure, with no fault", "k_mesh": [17, 17, 6], "energy_eV": -141376.86864928063, "stress_GPa": [[-0.0061, -0.0, -0.0], [-0.0, -0.0061, 0.0], [-0.0, 0.0, -0.0593]], "total_site_moment_bohr_magnetons": 0.0, "start_made_by": "the ideal lattice", "start_angstrom": {"symbols": ["Ru", "Ru", "Ru", "Ru", "Ru", "Ru", "Ru", "Ru", "Ru", "Ru", "Ru", "Ru", "Ru", "Ru", "Ru", "Ru", "Ru", "Ru", "Ru", "Ru", "Ru", "Ru", "Ru", "Ru"], "cell": [[5.408, 0.0, 0.0], [2.704, 4.683465, 0.0], [0.0, 0.0, 12.786]], "positions": [[0.0, 0.0, 0.0], [6.76, 3.902888, 2.131], [1.352, 2.341733, 0.0], [5.408, 1.561155, 2.131], [2.704, 0.0, 0.0], [4.056, 3.902888, 2.131], [4.056, 2.341733, 0.0], [2.704, 1.561155, 2.131], [0.0, 0.0, 4.262], [6.76, 3.902888, 6.393], [1.352, 2.341733, 4.262], [5.408, 1.561155, 6.393], [2.704, 0.0, 4.262], [4.056, 3.902888, 6.393], [4.056, 2.341733, 4.262], [2.704, 1.561155, 6.393], [0.0, 0.0, 8.524], [6.76, 3.902888, 10.655], [1.352, 2.341733, 8.524], [5.408, 1.561155, 10.655], [2.704, 0.0, 8.524], [4.056, 3.902888, 10.655], [4.056, 2.341733, 8.524], [2.704, 1.561155, 10.655]]}, "relaxed_by_dft_angstrom": {"symbols": ["Ru", "Ru", "Ru", "Ru", "Ru", "Ru", "Ru", "Ru", "Ru", "Ru", "Ru", "Ru", "Ru", "Ru", "Ru", "Ru", "Ru", "Ru", "Ru", "Ru", "Ru", "Ru", "Ru", "Ru"], "cell": [[5.408, 0.0, 0.0], [2.704, 4.683465, 0.0], [0.0, 0.0, 12.786]], "positions": [[-0.0, 0.0, -0.0], [6.76, 3.902888, 2.131], [1.352, 2.341733, -0.0], [5.408, 1.561155, 2.131], [2.704, 0.0, -0.0], [4.056, 3.902888, 2.131], [4.056, 2.341733, -0.0], [2.704, 1.561155, 2.131], [-0.0, 0.0, 4.262], [6.76, 3.902888, 6.393], [1.352, 2.341733, 4.262], [5.408, 1.561155, 6.393], [2.704, 0.0, 4.262], [4.056, 3.902888, 6.393], [4.056, 2.341733, 4.262], [2.704, 1.561155, 6.393], [-0.0, 0.0, 8.524], [6.76, 3.902888, 10.655], [1.352, 2.341733, 8.524], [5.408, 1.561155, 10.655], [2.704, 0.0, 8.524], [4.056, 3.902888, 10.655], [4.056, 2.341733, 8.524], [2.704, 1.561155, 10.655]]}}, {"cell": "close-packed stack, pure, with a fault", "k_mesh": [17, 17, 6], "energy_eV": -141375.7587891387, "stress_GPa": [[0.8181, -0.0008, 0.0001], [-0.0008, 0.8171, -0.0001], [0.0001, -0.0001, -4.6224]], "total_site_moment_bohr_magnetons": 0.0, "start_made_by": "the ideal lattice", "start_angstrom": {"symbols": ["Ru", "Ru", "Ru", "Ru", "Ru", "Ru", "Ru", "Ru", "Ru", "Ru", "Ru", "Ru", "Ru", "Ru", "Ru", "Ru", "Ru", "Ru", "Ru", "Ru", "Ru", "Ru", "Ru", "Ru"], "cell": [[5.408, 0.0, 0.0], [2.704, 4.683465, 0.0], [-1.352, 0.780578, 12.786]], "positions": [[0.0, 0.0, 0.0], [6.76, 3.902888, 2.131], [1.352, 2.341733, 0.0], [5.408, 1.561155, 2.131], [2.704, 0.0, 0.0], [4.056, 3.902888, 2.131], [4.056, 2.341733, 0.0], [2.704, 1.561155, 2.131], [2.704, 4.683465, 4.262], [1.352, 3.902888, 6.393], [1.352, 2.341733, 4.262], [0.0, 1.561155, 6.393], [5.408, 4.683465, 4.262], [4.056, 3.902888, 6.393], [4.056, 2.341733, 4.262], [2.704, 1.561155, 6.393], [2.704, 4.683465, 8.524], [1.352, 3.902888, 10.655], [1.352, 2.341733, 8.524], [0.0, 1.561155, 10.655], [5.408, 4.683465, 8.524], [4.056, 3.902888, 10.655], [4.056, 2.341733, 8.524], [2.704, 1.561155, 10.655]]}, "relaxed_by_dft_angstrom": {"symbols": ["Ru", "Ru", "Ru", "Ru", "Ru", "Ru", "Ru", "Ru", "Ru", "Ru", "Ru", "Ru", "Ru", "Ru", "Ru", "Ru", "Ru", "Ru", "Ru", "Ru", "Ru", "Ru", "Ru", "Ru"], "cell": [[5.408, 0.0, 0.0], [2.704, 4.683465, 0.0], [-1.352, 0.780578, 12.786]], "positions": [[3.4e-05, -2e-05, 0.042559], [6.760016, 3.902878, 2.158645], [1.352034, 2.341713, 0.042559], [5.408016, 1.561146, 2.158645], [2.704034, -2e-05, 0.042559], [4.056016, 3.902878, 2.158645], [4.056034, 2.341713, 0.042559], [2.704016, 1.561146, 2.158645], [2.704011, 4.683459, 4.260442], [1.351989, 3.902894, 6.394558], [1.352011, 2.341726, 4.260442], [-1.1e-05, 1.561162, 6.394558], [5.408011, 4.683459, 4.260442], [4.055989, 3.902894, 6.394558], [4.056011, 2.341726, 4.260442], [2.703989, 1.561162, 6.394558], [2.703984, 4.683475, 8.496355], [1.351966, 3.902908, 10.612441], [1.351984, 2.341742, 8.496355], [-3.4e-05, 1.561175, 10.612441], [5.407984, 4.683475, 8.496355], [4.055966, 3.902908, 10.612441], [4.055984, 2.341742, 8.496355], [2.703966, 1.561175, 10.612441]]}}, {"cell": "close-packed stack, one Zr, with no fault", "k_mesh": [17, 17, 6], "energy_eV": -139681.82502850893, "stress_GPa": [[0.8426, -0.0, -0.0], [-0.0, 0.8426, -0.0], [-0.0, -0.0, -1.6068]], "total_site_moment_bohr_magnetons": 0.0, "start_made_by": "the ideal lattice", "start_angstrom": {"symbols": ["Zr", "Ru", "Ru", "Ru", "Ru", "Ru", "Ru", "Ru", "Ru", "Ru", "Ru", "Ru", "Ru", "Ru", "Ru", "Ru", "Ru", "Ru", "Ru", "Ru", "Ru", "Ru", "Ru", "Ru"], "cell": [[5.446, 0.0, 0.0], [2.723, 4.716374, 0.0], [0.0, 0.0, 12.873]], "positions": [[0.0, 0.0, 0.0], [6.8075, 3.930312, 2.1455], [1.3615, 2.358187, 0.0], [5.446, 1.572125, 2.1455], [2.723, 0.0, 0.0], [4.0845, 3.930312, 2.1455], [4.0845, 2.358187, 0.0], [2.723, 1.572125, 2.1455], [0.0, 0.0, 4.291], [6.8075, 3.930312, 6.4365], [1.3615, 2.358187, 4.291], [5.446, 1.572125, 6.4365], [2.723, 0.0, 4.291], [4.0845, 3.930312, 6.4365], [4.0845, 2.358187, 4.291], [2.723, 1.572125, 6.4365], [0.0, 0.0, 8.582], [6.8075, 3.930312, 10.7275], [1.3615, 2.358187, 8.582], [5.446, 1.572125, 10.7275], [2.723, 0.0, 8.582], [4.0845, 3.930312, 10.7275], [4.0845, 2.358187, 8.582], [2.723, 1.572125, 10.7275]]}, "relaxed_by_dft_angstrom": {"symbols": ["Zr", "Ru", "Ru", "Ru", "Ru", "Ru", "Ru", "Ru", "Ru", "Ru", "Ru", "Ru", "Ru", "Ru", "Ru", "Ru", "Ru", "Ru", "Ru", "Ru", "Ru", "Ru", "Ru", "Ru"], "cell": [[5.446, 0.0, 0.0], [2.723, 4.716374, 0.0], [0.0, 0.0, 12.873]], "positions": [[0.0, 0.0, -0.0], [6.778724, 3.913698, 2.232163], [1.370129, 2.353205, -0.0], [5.446, 1.605352, 2.232163], [2.723, 0.009965, -0.0], [4.113276, 3.913698, 2.232163], [4.075871, 2.353205, -0.0], [2.723, 1.572125, 2.127225], [0.0, 0.0, 4.303658], [6.810291, 3.931923, 6.4365], [1.382277, 2.346192, 4.326786], [5.446, 1.568902, 6.4365], [2.723, 0.023991, 4.326786], [4.081709, 3.931923, 6.4365], [4.063723, 2.346192, 4.326786], [2.723, 1.572125, 6.4365], [0.0, 0.0, 8.569342], [6.778724, 3.913698, 10.640837], [1.382277, 2.346192, 8.546214], [5.446, 1.605352, 10.640837], [2.723, 0.023991, 8.546214], [4.113276, 3.913698, 10.640837], [4.063723, 2.346192, 8.546214], [2.723, 1.572125, 10.745775]]}}, {"cell": "close-packed stack, one Zr in layer 1 from a fault", "k_mesh": [17, 17, 6], "energy_eV": -139681.18536302677, "stress_GPa": [[1.1758, -0.0166, -0.0068], [-0.0166, 1.1566, 0.0039], [-0.0068, 0.0039, -4.9378]], "total_site_moment_bohr_magnetons": 0.0, "start_made_by": "the ideal lattice", "start_angstrom": {"symbols": ["Zr", "Ru", "Ru", "Ru", "Ru", "Ru", "Ru", "Ru", "Ru", "Ru", "Ru", "Ru", "Ru", "Ru", "Ru", "Ru", "Ru", "Ru", "Ru", "Ru", "Ru", "Ru", "Ru", "Ru"], "cell": [[5.446, 0.0, 0.0], [2.723, 4.716374, 0.0], [-1.3615, 0.786062, 12.873]], "positions": [[0.0, 0.0, 0.0], [6.8075, 3.930312, 2.1455], [1.3615, 2.358187, 0.0], [5.446, 1.572125, 2.1455], [2.723, 0.0, 0.0], [4.0845, 3.930312, 2.1455], [4.0845, 2.358187, 0.0], [2.723, 1.572125, 2.1455], [2.723, 4.716374, 4.291], [1.3615, 3.930312, 6.4365], [1.3615, 2.358187, 4.291], [-0.0, 1.572125, 6.4365], [5.446, 4.716374, 4.291], [4.0845, 3.930312, 6.4365], [4.0845, 2.358187, 4.291], [2.723, 1.572125, 6.4365], [2.723, 4.716374, 8.582], [1.3615, 3.930312, 10.7275], [1.3615, 2.358187, 8.582], [-0.0, 1.572125, 10.7275], [5.446, 4.716374, 8.582], [4.0845, 3.930312, 10.7275], [4.0845, 2.358187, 8.582], [2.723, 1.572125, 10.7275]]}, "relaxed_by_dft_angstrom": {"symbols": ["Zr", "Ru", "Ru", "Ru", "Ru", "Ru", "Ru", "Ru", "Ru", "Ru", "Ru", "Ru", "Ru", "Ru", "Ru", "Ru", "Ru", "Ru", "Ru", "Ru", "Ru", "Ru", "Ru", "Ru"], "cell": [[5.446, 0.0, 0.0], [2.723, 4.716374, 0.0], [-1.3615, 0.786062, 12.873]], "positions": [[-0.00055, 0.000318, -0.004731], [6.791117, 3.919173, 2.252283], [1.350787, 2.364372, 0.042834], [5.447454, 1.591882, 2.252283], [2.722161, -0.01342, 0.043294], [4.102648, 3.919834, 2.249838], [4.095703, 2.365624, 0.043294], [2.723607, 1.571775, 2.144823], [2.72416, 4.715705, 4.298941], [1.363165, 3.939671, 6.442292], [1.376689, 2.349418, 4.335526], [-0.007273, 1.566003, 6.442292], [5.445063, 4.733535, 4.325235], [4.083822, 3.930703, 6.44917], [4.069169, 2.350419, 4.325235], [2.730809, 1.567616, 6.423834], [2.729804, 4.712446, 8.528505], [1.357748, 3.861562, 10.607073], [1.362088, 2.357848, 8.506], [0.057663, 1.609748, 10.607073], [5.438325, 4.714281, 8.541352], [4.089471, 3.927442, 10.729493], [4.082475, 2.36588, 8.541352], [2.661896, 1.607403, 10.60271]]}}, {"cell": "close-packed stack, one Zr in layer 2 from a fault", "k_mesh": [17, 17, 6], "energy_eV": -139680.8274488642, "stress_GPa": [[1.146, -0.0717, -0.0507], [-0.0717, 1.0631, 0.0292], [-0.0507, 0.0292, -5.1788]], "total_site_moment_bohr_magnetons": 0.0, "start_made_by": "the ideal lattice", "start_angstrom": {"symbols": ["Ru", "Zr", "Ru", "Ru", "Ru", "Ru", "Ru", "Ru", "Ru", "Ru", "Ru", "Ru", "Ru", "Ru", "Ru", "Ru", "Ru", "Ru", "Ru", "Ru", "Ru", "Ru", "Ru", "Ru"], "cell": [[5.446, 0.0, 0.0], [2.723, 4.716374, 0.0], [-1.3615, 0.786062, 12.873]], "positions": [[0.0, 0.0, 0.0], [6.8075, 3.930312, 2.1455], [1.3615, 2.358187, 0.0], [5.446, 1.572125, 2.1455], [2.723, 0.0, 0.0], [4.0845, 3.930312, 2.1455], [4.0845, 2.358187, 0.0], [2.723, 1.572125, 2.1455], [2.723, 4.716374, 4.291], [1.3615, 3.930312, 6.4365], [1.3615, 2.358187, 4.291], [-0.0, 1.572125, 6.4365], [5.446, 4.716374, 4.291], [4.0845, 3.930312, 6.4365], [4.0845, 2.358187, 4.291], [2.723, 1.572125, 6.4365], [2.723, 4.716374, 8.582], [1.3615, 3.930312, 10.7275], [1.3615, 2.358187, 8.582], [-0.0, 1.572125, 10.7275], [5.446, 4.716374, 8.582], [4.0845, 3.930312, 10.7275], [4.0845, 2.358187, 8.582], [2.723, 1.572125, 10.7275]]}, "relaxed_by_dft_angstrom": {"symbols": ["Ru", "Zr", "Ru", "Ru", "Ru", "Ru", "Ru", "Ru", "Ru", "Ru", "Ru", "Ru", "Ru", "Ru", "Ru", "Ru", "Ru", "Ru", "Ru", "Ru", "Ru", "Ru", "Ru", "Ru"], "cell": [[5.446, 0.0, 0.0], [2.723, 4.716374, 0.0], [-1.3615, 0.786062, 12.873]], "positions": [[0.058412, 0.048477, -0.055965], [6.810858, 3.928373, 2.138473], [1.348724, 2.283363, -0.055965], [5.438252, 1.576598, 2.176237], [2.656165, 0.038588, -0.055159], [4.086696, 3.917591, 2.178062], [4.09686, 2.351051, 0.082556], [2.735115, 1.576584, 2.178062], [2.748966, 4.731342, 4.37078], [1.363101, 3.929388, 6.433658], [1.361521, 2.328216, 4.37078], [-0.01715, 1.582026, 6.479512], [5.421084, 4.730759, 4.372145], [4.085247, 3.909568, 6.473313], [4.086106, 2.35726, 4.284387], [2.741338, 1.581849, 6.473313], [2.718814, 4.709299, 8.549797], [1.334261, 3.946038, 10.653326], [1.365534, 2.365349, 8.549797], [0.009735, 1.566504, 10.669796], [5.446561, 4.71605, 8.55969], [4.109514, 3.955853, 10.678938], [4.078899, 2.361421, 8.545528], [2.713388, 1.537692, 10.678938]]}}, {"cell": "close-packed stack, one Zr in layer 3 from a fault", "k_mesh": [17, 17, 6], "energy_eV": -139680.6631667811, "stress_GPa": [[1.7325, -0.0039, 0.023], [-0.0039, 1.728, -0.0133], [0.023, -0.0133, -6.0201]], "total_site_moment_bohr_magnetons": 0.0, "start_made_by": "the ideal lattice", "start_angstrom": {"symbols": ["Ru", "Ru", "Ru", "Ru", "Ru", "Ru", "Ru", "Ru", "Zr", "Ru", "Ru", "Ru", "Ru", "Ru", "Ru", "Ru", "Ru", "Ru", "Ru", "Ru", "Ru", "Ru", "Ru", "Ru"], "cell": [[5.446, 0.0, 0.0], [2.723, 4.716374, 0.0], [-1.3615, 0.786062, 12.873]], "positions": [[0.0, 0.0, 0.0], [6.8075, 3.930312, 2.1455], [1.3615, 2.358187, 0.0], [5.446, 1.572125, 2.1455], [2.723, 0.0, 0.0], [4.0845, 3.930312, 2.1455], [4.0845, 2.358187, 0.0], [2.723, 1.572125, 2.1455], [2.723, 4.716374, 4.291], [1.3615, 3.930312, 6.4365], [1.3615, 2.358187, 4.291], [-0.0, 1.572125, 6.4365], [5.446, 4.716374, 4.291], [4.0845, 3.930312, 6.4365], [4.0845, 2.358187, 4.291], [2.723, 1.572125, 6.4365], [2.723, 4.716374, 8.582], [1.3615, 3.930312, 10.7275], [1.3615, 2.358187, 8.582], [-0.0, 1.572125, 10.7275], [5.446, 4.716374, 8.582], [4.0845, 3.930312, 10.7275], [4.0845, 2.358187, 8.582], [2.723, 1.572125, 10.7275]]}, "relaxed_by_dft_angstrom": {"symbols": ["Ru", "Ru", "Ru", "Ru", "Ru", "Ru", "Ru", "Ru", "Zr", "Ru", "Ru", "Ru", "Ru", "Ru", "Ru", "Ru", "Ru", "Ru", "Ru", "Ru", "Ru", "Ru", "Ru", "Ru"], "cell": [[5.446, 0.0, 0.0], [2.723, 4.716374, 0.0], [-1.3615, 0.786062, 12.873]], "positions": [[0.011921, -0.006882, 0.056155], [6.780866, 3.916309, 2.094073], [1.366636, 2.355222, -0.000863], [5.44481, 1.602192, 2.094073], [2.709705, 0.000646, 0.002885], [4.113234, 3.913722, 2.094542], [4.077293, 2.369378, 0.002885], [2.72416, 1.571455, 2.190725], [2.722744, 4.716522, 4.284422], [1.335796, 3.915984, 6.522563], [1.368587, 2.354095, 4.28709], [-0.000444, 1.60155, 6.522563], [5.445748, 4.725046, 4.289252], [4.110331, 3.915398, 6.520578], [4.076864, 2.35407, 4.289252], [2.724061, 1.571512, 6.425459], [2.723668, 4.715989, 8.565345], [1.345108, 3.905091, 10.683149], [1.379221, 2.347956, 8.586927], [0.013646, 1.598931, 10.683149], [5.445696, 4.73744, 8.584033], [4.103114, 3.919565, 10.695321], [4.066105, 2.347917, 8.584033], [2.709129, 1.580133, 10.67239]]}}], "run_times": ["r²SCAN lattice constants in the DFT code (2 atoms): 54 s on 16 vCPUs (Intel Xeon).", "r²SCAN equation of state in the DFT code (2 atoms): 19 s on 16 vCPUs (AMD EPYC).", "vibrations with the learned potential PET-OMat (96 atoms): 56 s on 16 vCPUs (AMD EPYC).", "search for sites, and vibrations, with the learned potential PET-OMat (96 atoms): 66 s on 16 vCPUs (AMD EPYC).", "r²SCAN relaxation, 4 runs (24 to 96 atoms): 39 to 322 s each on 16 vCPUs (AMD EPYC, Intel Xeon).", "r²SCAN relaxation, 4 runs (24 atoms): 171 to 651 s each on 60 vCPUs (AMD EPYC).", "search for states of lower symmetry with the learned potential PET-OMat (24 atoms): 28 s on 16 vCPUs (AMD EPYC)."]}